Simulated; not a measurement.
{"molecule": "C4H2", "what": "The cross section and rate for the ionisation of butadiyne by electrons, with its polarisability, in the gas", "formula": "C4H2", "smiles": "C#CC#C", "about": "Each species is calculated as one molecule in vacuum, in its lowest form found. Molecules are chosen to fill series, and some have never been made.", "series": ["The ions of the acetylenes HC≡CX, in the gas"], "method": {"structure": "The lowest form found of the neutral, a singlet, from starts that the learned potential OrbMol-v2 proposed. It was relaxed in ωB97X-D3(BJ), in PySCF.", "cross_section": "The binary-encounter-Bethe (BEB) model of Kim and Rudd (Phys. Rev. A 50, 3954), a formula with no fitted constant, on the binding and kinetic energies of Hartree–Fock orbitals from PySCF 2.15.1. Those are in def2-TZVP. The level with the largest share (100%) of the orbital that ωB97X-D3(BJ)'s ion lacks is moved to ωB97M-V's vertical ionisation energy, as is any that lies above that, and the others keep Hartree–Fock's energies, which are often too deep. The rates depend strongly on those levels, so they're rougher than the peak. It's the total over all the ions that a collision gives, but leaves out excitation followed by autoionisation. Orbitals of like energies are listed together.", "on_G₀W₀'s_levels": "The same sum, on ωB97X-D3(BJ)'s orbitals in that basis, with their binding energies from PySCF's G₀W₀ (density-fitted, by analytic continuation), and with no level moved. Each estimates a band of the photoelectron spectrum, without spin–orbit coupling, though beyond about 20 eV a real band often breaks up into satellites. Levels that DFT puts deeper than 40 eV only keep DFT's energies, and are marked so. A level's make-up is Löwdin's, in the free atoms' orbitals.", "dipole_and_polarisability": "ωB97M-V without its VV10 term, in PySCF, with all electrons in x2c-TZVPPall and diffuse functions. The polarisability is the electronic part alone, from the dipole in small static fields."}, "checks_against_measurements": ["On 13 measured peak cross sections of main-group molecules (etchants, CO2 and halides of Si, Ga, Ge and Sn), BEB on Hartree–Fock's levels is off by a mean of 1.54 Å² (20.6%), and it misses the limits that were set beforehand (20% in values, 50% in their differences, and 85% of those with the right sign). Its mean signed error is -9.8%, and its largest is 3.71 Å². Its differences between related molecules are 38% off, and 10 of the 11 that are clearly not zero have the right sign. On those 13, BEB on G₀W₀'s levels is off by 22.7%, and misses the limits too. On 7 more (alcohols, oxides of nitrogen and C2H2), which are too few to judge, the two are off by 12.5% and 20.6%, or 16.1% and 19.5% with a rough value for SiMe4.", "The rates, and the cross sections away from the peak, aren't checked.", "On 240 measured photoelectron bands up to 20 eV, of 50 small closed-shell molecules with no metal (matched in order), G₀W₀ is off by a mean of 0.24 eV (1.6%) and at most 1.0 eV, which passes the limit of 3% that was set beforehand. On 58 measured first bands of closed shells, many with heavy atoms, G₀W₀ is off by a mean of 0.15 eV (1.3%) and at most 0.5 eV, which passes the limit of 3% that was set beforehand. Radicals' aren't checked.", "On 16 measured polarisabilities (of hydrides, halides, three metallocenes and OsO4), ωB97M-V is off by a mean of 0.31 Å³ (3.6%), which passes the limit of 6% that was set beforehand, as do its trends. Its mean signed error is -2.2%, and its largest is 0.93 Å³. Its differences between related molecules are 11% off, and 23 of the 23 that are clearly not zero have the right sign."], "vertical_ionisation_energy_eV": {"ωB97M-V": 10.05, "PBE0-D3(BJ)": 9.99, "r²SCAN-D4": 9.89, "B2GP-PLYP-D3(BJ)": 10.22, "CCSD(T)": 10.36}, "Hartree–Fock_orbitals_[binding_eV,kinetic_eV,electrons]": [[10.2, 30.7, 4, "moved to the ionisation energy"], [13.4, 27.9, 4], [19.2, 36.6, 2], [19.9, 33.9, 2], [23.0, 43.2, 2], [27.9, 50.1, 2], [29.7, 48.0, 2], [306.4, 435.8, 8]], "BEB_cross_section_Å²": {"12 eV": 0.531, "15 eV": 1.52, "20 eV": 3.15, "30 eV": 5.52, "50 eV": 7.51, "70 eV": 7.9, "100 eV": 7.65, "200 eV": 6.02, "500 eV": 3.51, "1000 eV": 2.13}, "its_peak": {"eV": 72, "Å²": 7.9}, "BEB_rate_coefficient_for_Maxwellian_electrons_m³_per_s": {"kT = 2 eV": {"value": 2.5e-16, "with_the_methods'_highest_and_lowest_ionisation_energies": [2.1e-16, 2.8e-16]}, "kT = 3 eV": {"value": 2e-15, "with_the_methods'_highest_and_lowest_ionisation_energies": [1.7e-15, 2.1e-15]}, "kT = 5 eV": {"value": 1.2e-14, "with_the_methods'_highest_and_lowest_ionisation_energies": [1.1e-14, 1.2e-14]}, "kT = 10 eV": {"value": 5.8e-14, "with_the_methods'_highest_and_lowest_ionisation_energies": [5.5e-14, 5.9e-14]}}, "on_G₀W₀'s_levels": {"G₀W₀_levels_[binding_eV,kinetic_eV,electrons,make-up]": [[10.3, 32.3, 4, "97% C 2p"], [12.9, 29.3, 4, "94% C 2p"], [17.5, 37.8, 2, "71% C 2p, 23% H 1s"], [18.2, 35.0, 2, "53% C 2p, 30% H 1s"], [20.6, 44.0, 2, "56% C 2p, 29% C 2s"], [24.2, 51.0, 2, "56% C 2s, 35% C 2p"], [25.6, 48.7, 2, "83% C 2s"], [280.3, 435.2, 8, "99% C 1s", "DFT's"]], "BEB_cross_section_Å²": {"12 eV": 0.425, "15 eV": 1.46, "20 eV": 3.18, "30 eV": 5.78, "50 eV": 7.89, "70 eV": 8.3, "100 eV": 8.04, "200 eV": 6.33, "500 eV": 3.7, "1000 eV": 2.24}, "its_peak": {"eV": 72, "Å²": 8.3}, "BEB_rate_coefficient_for_Maxwellian_electrons_m³_per_s": {"kT = 2 eV": 2.3e-16, "kT = 3 eV": 1.8e-15, "kT = 5 eV": 1.2e-14, "kT = 10 eV": 5.9e-14}, "agreement": "Its first level, at 10.29 eV, is 2% above ωB97M-V's vertical ionisation energy. Its peak is 5% above that on Hartree–Fock's levels, and its rate at kT = 3 eV is 6% below theirs."}, "in_ωB97M-V": {"dipole_moment_D": 0.0, "mean_polarisability_Å³": 7.24}, "atoms_in_ωB97X-D3(BJ)_Å": "C 0.000 0.000 0.000; C -1.159 -0.119 0.288; C -2.494 -0.257 0.620; C -3.653 -0.376 0.908; H 1.029 0.106 -0.256; H -4.682 -0.482 1.163", "run_times": ["ωB97X-D3(BJ) relaxations of a neutral species, with its vibrations, and its single points in four functionals and with spin–orbit coupling, and its ions at that structure, its Hartree–Fock orbitals and its dipole in small fields, in PySCF (6 atoms): 97 s on 4 vCPUs (Intel Xeon).", "ωB97X-D3(BJ) single points of a neutral and its cation, with the neutral's Hartree–Fock orbitals and G0W0 levels, in PySCF (6 atoms): 15 s on 4 vCPUs (AMD EPYC)."]}